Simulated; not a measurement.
{"formula": "Sc6BiSb3As2", "space_group": "C2/m", "property": "optical response and colour of a metal", "method": {"name": "r²SCAN", "program": "dft", "known_error": "In our tests on 21 metals, its reflectance near 633 nm missed the measured one by 4 percentage points in the median, but by 19 to 28 in copper, TiN and AuAl₂, and in an earlier test by 38 in VN."}, "notes": ["The spectrum is that of independent particles, without local fields or spin–orbit coupling. The free electrons' damping isn't calculated, but taken as 0.1 eV. The transitions between bands are smeared by 0.1 eV, and their lifetimes, which would smooth peaks and dips, are left out.", "A reflectance is a flat surface's at normal incidence, and the colour is that of its mirror reflection in daylight. They and ε are means over polarisations. The film is free-standing and has that mean ε, and the sunlight is AM1.5G. The sphere is far smaller than the wavelength, and a value for a range is a mean over photon energy. The dip is the lowest clear local minimum from 390 to 750 nm, and its place is only rough.", "The lowest plasmon is taken as the first energy at which ε₁ rises through zero with an ε₂ under 2, or under 5 if that zero is sharp. The strongest peak of energy loss can lie far higher. Over 8 eV ε₁ often grazes zero, so the plasmon can be many eV wide, and another zero could have counted. Its energy hasn't been tested against measurement."], "structure": {"cell": {"a": 17.773, "b": 4.061, "c": 8.202, "beta": 103.38}, "sites": [["Sc", "4i", 0.1723, 0, 0.5732], ["Sc", "4i", 0.1717, 0, 0.1012], ["Sc", "4i", 0.4918, 0, 0.7405], ["Bi", "2a", 0, 0, 0], ["Sb", "2c", 0, 0, 0.5], ["Sb", "4i", 0.3371, 0, 0.1682], ["As", "4i", 0.3313, 0, 0.6638]], "relaxed_in": "r²SCAN", "starting_structure": "a calculated one from the Alexandria database"}, "values": {"unscreened_plasma_energy_of_free_electrons_eV": 2.56, "least_unscreened_plasma_energy_over_polarisations_eV": 2.5, "polarisation_of_plasmon_and_onset": "none, as they are those of the mean ε", "lowest_plasmon_eV": 16.07, "interband_onset_eV": null, "reflectance_percent": {"450 nm": 46, "550 nm": 42, "633 nm": 43, "650 nm": 43}, "permittivity_at_633_nm": {"ε1": 8.1, "ε2": 15}, "dip_in_reflectance": {"wavelength_nm": 540, "reflectance_percent": 41}, "interband_ε2": {"0.5 eV": 7.5, "0.75 eV": 5.5, "1 eV": 13, "1.25 eV": 16, "1.5 eV": 16, "2 eV": 14, "3 eV": 16, "5 eV": 7.7}, "colour_CIELAB": {"L*": 71, "a*": 2, "b*": -3, "C*": 4}, "sunlight_absorbed_by_an_opaque_piece_percent": 56, "daylight_through_a_10_nm_film_percent": 31, "width_of_hyperbolic_range_eV": 0.0, "absorption_of_a_small_sphere_in_water_um2_per_um3": {"400 to 700 nm": 12, "700 to 1350 nm": 4.6}, "mean_interband_ε2_from_800_to_2500_nm": 12}, "ground_state": {"method": "r²SCAN", "program": "dft", "energy_above_hull_meV_per_atom": 32, "magnetic_order": "none"}, "notes_on_the_results": {"notes": ["The free electrons' plasma energy is 2.56 eV (2.6 along b, 2.6 perpendicular to the bc plane and 2.5 along c). The mean ε₁ first rises through zero at 0.60 eV, but with an ε₂ of 7.8 that is too damped to count as a plasmon. The lowest zero that is sharp, or has little loss, is the plasmon at 16.07 eV.", "Up to 8 eV, the mean ε₂ of the transitions between bands has local peaks of 17 at 1.4 eV and 16 at 2.8 eV. It is already over 1 at 0.3 eV, the lowest energy that is looked at, so no onset is given. A clear window, in which it stays under 1 just above the plasmon, is looked for only where the plasmon lies under 5 eV.", "At 633 nm, depending on the polarisation, the reflectance runs from 40 to 45%, a contrast of 5 points.", "Between 0.5 and 5 eV, a small sphere of it in water absorbs with its most prominent peak at 0.57 eV, where its cross-section for each volume is 6.9 μm² per μm³ and ε is −2.0 + 7.4i for the polarisation that absorbs most. By 5 eV that cross-section has risen further, to 63. The sphere's plasmon needs ε₁ near −3.5 and a small ε₂.", "From 3.78 eV to 3.93 eV, ε₁ is negative for one polarisation and positive for another, and that is the widest of several such stretches. But to count as hyperbolic it has to be larger in size than ε₂ in both, and no such range is 0.05 eV wide. Within that stretch it comes nearest at 3.84 eV, where ε is −0.32 + 12i along b and 0.34 + 12i at 17° from a."]}, "run_times": {"this_property": ["r²SCAN single point with independent-particle optics (12 atoms, 240 k-points, 120-point k-mesh for the optics, 190 bands, k·p interpolation between the k-points): 65 s on 16 vCPUs (AMD EPYC)."]}}